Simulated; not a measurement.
{"formula": "RbMnZrF7", "space_group": "Cmcm", "property": "phonon spectrum", "method": {"name": "harmonic phonons by finite displacements in r²SCAN+U", "program": "Our DFT code for the forces and phonopy 4.13 for the interpolation, with our own scripts for the force constants and sums", "known_error": "In our tests of r²SCAN, 11 of 136 crystals with a measured structure had an imaginary mode, and in 7 crystals whose lowest mode was at 20i to 73i cm⁻¹, VASP's lay within 9 cm⁻¹ of it."}, "notes": ["The force constants are from frozen waves at 8 distinct wavevectors, on a superlattice that is at least 12 Å across.", "Its magnetic state has less symmetry than its space group, as has any distortion that comes with it, which can split modes, and where it makes two kinds of one named point, the softer is listed.", "The LO–TO splitting is from Born charges and ε∞ found by perturbation theory in our DFT code with PBEsol+U, on the crystal as relaxed in PBEsol+U, with a U of 3.9 eV on Mn, so the longitudinal modes and the highest frequency are less sure than the rest.", "The optical frequencies at Γ are without the shift of the longitudinal modes.", "The zone's boundary is listed only where a wave doubles the cell.", "The dispersion's lines are in the reciprocal axes of the conventional cell, and run from Γ up to the wave that doubles the primitive cell. A point with * is interpolated, which is least sure for the lowest branches, and can make a real mode imaginary. At ζ = 0 the longitudinal modes have their shift for that direction. The moments make some equivalent directions unlike. Each line is only one of those, and its indices don't say which.", "A negative frequency is an imaginary one.", "Wavevectors q are in the reciprocal axes of the conventional cell. After ≡ comes the shortest equivalent one.", "The remaining notes are on the crystal's structure and ground state.", "A measured crystal that otherwise matches it is reported with a distortion to a lower symmetry, which the calculated one lacks.", "In our tests on five chlorides and bromides, the gap in r²SCAN with a U was up to 1.5 eV too narrow. We have tested no fluoride, whose gap may be several eV too narrow.", "r²SCAN+U can choose the wrong magnetic order, or give one to a crystal that really has none."], "caution": "Some of these results are doubtful; see the notes after them.", "structure": {"cell": {"a": 6.669, "b": 10.957, "c": 8.31}, "sites": [["Rb", "4a", 0, 0, 0], ["Mn", "4c", 0, 0.3083, 0.25], ["Zr", "4c", 0, 0.6917, 0.25], ["F", "4c", 0, 0.505, 0.25], ["F", "8f", 0, 0.2983, 0.5061], ["F", "8g", 0.1829, 0.8487, 0.25], ["F", "8g", 0.1984, 0.1419, 0.25]], "relaxed_in": "r²SCAN+U (U = 1.7 eV on Mn)", "starting_structure": "a measured one from the Crystallography Open Database"}, "values": {"has_imaginary_modes": true, "most_imaginary_frequency_cm-1": -29, "most_imaginary_at": "q = (1/2, 1/2, 0)", "highest_frequency_cm-1": 595, "optical_frequencies_at_gamma_cm-1": [-10, 32, 44, 60, 60, 63, 69, 77, 89, 94, 103, 103, 107, 108, 108, 124, 130, 132, 135, 135, 145, 154, 164, 179, 196, 202, 203, 206, 210, 210, 240, 253, 262, 269, 294, 299, 313, 314, 322, 347, 348, 372, 373, 383, 384, 410, 412, 435, 438, 453, 458, 474, 481, 495, 536, 574, 583], "highest_longitudinal_frequency_at_gamma_cm-1": 595, "frequencies_at_zone_boundary_cm-1": {"q = (1/2, 1/2, 0)": [-29, 35, 40, 55, 57, 64, 72, 75, 82, 83, 87, 87, 99, 100, 105, 107, 118, 120, 128, 129, 131, 142, 156, 168, 186, 186, 186, 187, 190, 192, 203, 207, 212, 212, 224, 226, 294, 296, 297, 297, 311, 315, 336, 345, 375, 378, 398, 401, 435, 438, 449, 451, 468, 475, 485, 487, 510, 560, 572, 583], "q = (1, 0, 0) ≡ (0, 1, 0)": [-26, 7, 36, 51, 56, 66, 73, 79, 81, 84, 87, 92, 92, 103, 104, 109, 117, 118, 118, 118, 122, 133, 146, 151, 151, 161, 168, 174, 183, 195, 197, 201, 239, 240, 252, 259, 275, 280, 285, 305, 331, 338, 339, 342, 375, 376, 402, 405, 422, 439, 448, 450, 452, 482, 489, 494, 521, 539, 572, 582], "q = (1/2, 1/2, 1/2)": [33, 33, 53, 53, 60, 60, 72, 72, 88, 88, 94, 94, 103, 103, 109, 109, 111, 111, 140, 140, 146, 146, 165, 165, 183, 183, 192, 192, 195, 195, 201, 201, 208, 208, 253, 253, 256, 256, 298, 298, 312, 312, 339, 339, 375, 375, 396, 396, 436, 436, 447, 447, 470, 470, 471, 471, 564, 564, 580, 580], "q = (0, 0, 1/2)": [35, 35, 43, 43, 46, 46, 58, 58, 64, 64, 87, 87, 92, 92, 109, 109, 114, 114, 136, 136, 141, 141, 150, 150, 156, 156, 198, 198, 208, 208, 211, 211, 219, 219, 259, 259, 288, 288, 296, 296, 314, 314, 347, 347, 372, 372, 384, 384, 411, 411, 436, 436, 459, 459, 474, 474, 571, 571, 586, 586], "q = (1, 0, 1/2) ≡ (0, 1, 1/2)": [43, 43, 51, 51, 66, 66, 76, 76, 79, 79, 97, 97, 104, 104, 105, 105, 111, 111, 120, 120, 134, 134, 149, 149, 159, 159, 165, 165, 209, 209, 220, 220, 222, 222, 258, 258, 262, 262, 283, 283, 334, 334, 340, 340, 375, 375, 400, 400, 431, 431, 449, 449, 457, 457, 487, 487, 556, 556, 579, 579]}, "dispersion_cm-1": {"(ζ, 0, 0)": {"ζ = 0": [-10, 0, 0, 0, 32, 44, 60, 63, 69, 75, 77, 89, 94, 103, 103, 107, 108, 108, 124, 130, 132, 135, 144, 154, 162, 164, 179, 196, 202, 203, 206, 210, 210, 240, 261, 262, 269, 299, 313, 314, 317, 322, 347, 348, 373, 383, 384, 398, 410, 412, 438, 453, 458, 473, 481, 495, 532, 536, 574, 583], "ζ = 1/2*": [-23, 26, 42, 53, 56, 65, 75, 77, 86, 87, 94, 94, 98, 99, 103, 105, 112, 118, 123, 130, 132, 135, 158, 164, 185, 186, 186, 187, 194, 196, 201, 210, 212, 213, 220, 232, 292, 297, 300, 300, 303, 306, 339, 352, 363, 382, 398, 405, 434, 438, 443, 461, 468, 476, 485, 487, 529, 541, 572, 583], "ζ = 1": [-26, 7, 36, 51, 56, 66, 73, 79, 81, 84, 87, 92, 92, 103, 104, 109, 117, 118, 118, 118, 122, 133, 146, 151, 151, 161, 168, 174, 183, 195, 197, 201, 239, 240, 252, 259, 275, 280, 285, 305, 331, 338, 339, 342, 375, 376, 402, 405, 422, 439, 448, 450, 452, 482, 489, 494, 521, 539, 572, 582]}, "(0, ζ, 0)": {"ζ = 0": [-10, 0, 0, 0, 32, 44, 60, 60, 63, 69, 77, 94, 103, 103, 107, 107, 108, 109, 124, 130, 132, 135, 135, 145, 154, 169, 179, 196, 203, 206, 210, 210, 214, 240, 253, 262, 269, 294, 299, 314, 322, 330, 347, 348, 372, 373, 383, 385, 410, 435, 438, 452, 458, 473, 481, 495, 498, 562, 578, 583], "ζ = 1/2*": [9, 27, 33, 34, 38, 61, 62, 68, 71, 74, 83, 89, 93, 99, 105, 106, 115, 116, 124, 125, 129, 133, 137, 146, 152, 168, 171, 192, 197, 199, 202, 203, 226, 240, 253, 262, 272, 287, 292, 314, 324, 337, 341, 344, 374, 375, 384, 393, 425, 442, 444, 445, 454, 479, 481, 492, 511, 554, 574, 584], "ζ = 1": [-26, 7, 36, 51, 56, 66, 73, 79, 81, 84, 87, 92, 92, 103, 104, 109, 117, 118, 118, 118, 122, 133, 146, 151, 151, 161, 168, 174, 183, 195, 197, 201, 239, 240, 252, 259, 275, 280, 285, 305, 331, 338, 339, 342, 375, 376, 402, 405, 422, 439, 448, 450, 452, 482, 489, 494, 521, 539, 572, 582]}, "(0, 0, ζ)": {"ζ = 0": [-10, 0, 0, 0, 32, 44, 60, 60, 63, 73, 77, 89, 94, 103, 104, 107, 108, 108, 124, 130, 132, 135, 135, 145, 154, 164, 179, 196, 202, 206, 208, 210, 240, 253, 262, 263, 269, 294, 299, 313, 314, 322, 347, 348, 372, 373, 383, 384, 410, 412, 435, 438, 453, 458, 473, 495, 536, 574, 583, 595], "ζ = 1/4*": [19, 20, 24, 42, 43, 57, 59, 59, 64, 67, 72, 81, 101, 103, 107, 109, 113, 117, 120, 133, 135, 135, 143, 146, 153, 164, 177, 202, 204, 206, 207, 210, 233, 250, 256, 261, 271, 295, 298, 310, 314, 314, 347, 348, 372, 372, 383, 385, 410, 412, 436, 437, 455, 459, 472, 484, 551, 578, 581, 593], "ζ = 1/2": [35, 35, 43, 43, 46, 46, 58, 58, 64, 64, 87, 87, 92, 92, 109, 109, 114, 114, 136, 136, 141, 141, 150, 150, 156, 156, 198, 198, 208, 208, 211, 211, 219, 219, 259, 259, 288, 288, 296, 296, 314, 314, 347, 347, 372, 372, 384, 384, 411, 411, 436, 436, 459, 459, 474, 474, 571, 571, 586, 586]}}, "density_of_states": {"bin_width_cm-1": 40, "percent_of_modes": [3, 11, 16, 10, 8, 9, 4, 7, 4, 6, 4, 7, 2, 2, 4], "percent_imaginary": 0.7}, "mean_frequency_cm-1": null, "zero_point_energy_meV_per_atom": null, "vibrational_entropy_J_per_K_mol_atoms": null, "isochoric_heat_capacity_J_per_K_mol_atoms": null}, "ground_state": {"method": "r²SCAN+U", "program": "our DFT code", "energy_above_hull_meV_per_atom": 0, "magnetic_order": "antiferromagnetic", "kind_of_order_is_decided_in_this_method": false}, "notes_on_the_results": {"notes": ["There are imaginary modes at 4 of the 8 wavevectors that were calculated. The lowest calculated mode is 29i cm⁻¹ at q = (1/2, 1/2, 0). It has 80% of its kinetic energy on F and 20% on Rb. F moves furthest. So the crystal would distort at 0 K, unless zero-point motion prevents it. Heat can make such a structure stable, which harmonic phonons can't show.", "The sums over the modes don't count as values, since they need every mode to be real. With every imaginary mode, which is 0.7% of all, taken as a real one of the same size, the sums over the zone give a mean frequency of 243 cm⁻¹, a zero-point energy of 45.3 meV per atom, and at 298 K an entropy of 29.3 and a heat capacity of 21.6 J/(K·mol of atoms). The lowest gap in the spectrum runs from 356 to 363 cm⁻¹.", "The forces are those of its calculated antiferromagnetic order at 0 K.", "The remaining notes are on the crystal's structure and ground state.", "The crystal's relaxation began in space group P2_1/m with 20 atoms in the primitive cell, and ended within 0.03 Å of the higher symmetry of space group Cmcm.", "The magnetic order is undecided, since the lowest states are too close to rank with confidence.", "The gap depends on the order: in r²SCAN+U and on the same k-points, another state, with a net moment of 5.0 μB per formula unit, has a gap that is 0.28 eV narrower."]}, "run_times": {"this_property": ["Our DFT code, r²SCAN+U single point, 286 runs (spin-polarised): from 18 s (40 atoms, 32 k-points) to 97 s (80 atoms, 16 k-points) on 16 vCPUs, summing to 3.7 h.", "Our DFT code, PBEsol+U single point, 2 runs (40 atoms, spin-polarised): 13 s (24 k-points) and 29 s (72 k-points) on 16 vCPUs (AMD EPYC).", "Our DFT code, PBEsol+U relaxation (40 atoms, 24 k-points, spin-polarised, 4 steps): 21 s on 16 vCPUs (AMD EPYC).", "Our DFT code, PBEsol+U single point with band energies, 2 runs (40 atoms, 72 k-points, spin-polarised): 67 s (bands at 67 k-points) and 83 s (bands at 96 k-points) on 16 vCPUs (AMD EPYC).", "Our DFT code, PBEsol+U DFPT permittivity and Born charges with their ground state (40 atoms, 24 k-points, further k-points of its own for the field's response, spin-polarised): 90 s on 16 vCPUs (AMD EPYC).", "phonopy, phonon spectrum and thermal properties from given force constants (20 atoms): 9 s on 4 vCPUs (AMD EPYC).", "phonopy, phonon density of states from given force constants (20 atoms): 4 s on 4 vCPUs (AMD EPYC).", "phonopy, phonon dispersion from given force constants (20 atoms): 2 s on 4 vCPUs (AMD EPYC).", "Together these used 60 vCPU-hours."]}}